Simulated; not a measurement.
{"formula": "Rb2In4O7", "space_group": "P-31m", "property": "effective masses", "method": {"name": "r²SCAN without spin–orbit coupling or phonons, as the bare bands' conductivity masses, averaged over each edge's carriers at 300 K", "program": "The DFT code and BoltzTraP2 26.3.1", "known_error": "We have no test on bands as narrow as its holes', whose masses depend strongly on the functional, and whose real carriers often hop as small polarons, while in our tests the electrons' masses of 12 semiconductors were 8% off HSE06's."}, "notes": ["A carrier's mass is the harmonic mean over directions.", "The distance to the next band is the least at one k-point, among the states within 0.1 eV of the edge.", "The remaining notes are on the crystal's structure and ground state.", "The gap of an oxide of Zn, Cd, In or tetravalent Sn in r²SCAN is often half the real one."], "values": {"electron_mass_mₑ": 0.29, "electron_masses_by_direction_mₑ": {"in the ab plane": 0.27, "along c": 0.32}, "electron_density_of_states_mass_mₑ": 0.28, "effective_density_of_conduction_states_at_300_K_per_cm3": 3.7e+18, "conduction_bottom_at": "Γ", "distance_to_the_next_conduction_band_eV": 3.19, "hole_mass_mₑ": 3.4, "hole_masses_by_direction_mₑ": {"in the ab plane": 2.9, "along c": 5.0}, "hole_density_of_states_mass_mₑ": 10, "effective_density_of_valence_states_at_300_K_per_cm3": 8.5e+20, "valence_top_at": "A", "distance_to_the_next_valence_band_eV": 0.0}, "structure": {"cell": {"a": 5.65, "c": 7.364}, "sites": [["Rb", "2c", "1/3", "2/3", 0], ["In", "2d", "1/3", "2/3", 0.5], ["In", "2e", 0, 0, 0.2758], ["O", "1a", 0, 0, 0], ["O", "6k", 0.358, 0, 0.3348]], "relaxed_in": "r²SCAN", "starting_structure": "a calculated one from the Materials Project"}, "ground_state": {"method": "r²SCAN", "program": "dft", "energy_above_hull_meV_per_atom": 13, "magnetic_order": "none"}, "notes_on_the_results": {"notes": ["Two bands meet at the valence top, to within 5 meV."]}, "run_times": {"this_property": ["r²SCAN single point with band energies, 2 runs (13 atoms, 48 k-points): 16 s (bands at 40 k-points) and 31 s (bands at 53 k-points) on 4 vCPUs (Intel Xeon).", "r²SCAN single point with band energies, 4 runs (13 atoms, 48 k-points): from 9 s to 14 s (both of those: bands at 320 k-points) on 16 vCPUs (Intel Xeon), summing to 47 s.", "BoltzTraP2, band interpolation and Boltzmann transport (13 atoms, 8 bands, 566 irreducible k-points): 17 s on 4 vCPUs (AMD EPYC).", "Together these used 17 vCPU-minutes."]}}